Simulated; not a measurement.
{"formula": "AgBi2InS5", "space_group": "Cmc2_1", "property": "point defect", "of": {"defect": "F on S's site", "site": ["S", "4a", 0, 0.4347, 0.9328]}, "method": {"name": "r²SCAN supercell at one k-point, searched from several starting structures in PBEsol, corrected for its size, and set against HSE06's band edges", "program": "VASP 6.6.1, with our DFT code for the band edges and the permittivity, and pydefect 0.10.1 for the correction"}, "notes": ["The remaining notes are on the crystal's structure and ground state.", "r²SCAN puts Cu's and Ag's filled d levels too high, so such a compound's gap is typically 0.6 to 1.1 eV too narrow, and can close.", "With spin–orbit coupling a gap in r²SCAN is usually too narrow, so it needn't be nearer the real one than the gap without."], "caution": "Some of these results are doubtful; see the notes after them.", "structure": {"cell": {"a": 3.923, "b": 17.691, "c": 12.714}, "sites": [["Ag", "4a", 0, 0.0124, 0], ["Bi", "4a", 0, 0.347, 0.2778], ["Bi", "4a", 0, 0.4047, 0.7338], ["In", "4a", 0, 0.2937, 0.9828], ["S", "4a", 0, 0.0033, 0.6972], ["S", "4a", 0, 0.1453, 0.924], ["S", "4a", 0, 0.2064, 0.329], ["S", "4a", 0, 0.2192, 0.6136], ["S", "4a", 0, 0.4347, 0.9328]], "relaxed_in": "r²SCAN", "starting_structure": "a calculated one from the Alexandria database"}, "values": {"host_band_gap_eV": 1.86, "stable_charges": [1, 0, -1], "transition_levels": [{"charges": "+1/0", "above_valence_band_eV": 1.33, "below_conduction_band_eV": 0.53, "kind": "electron localised at the defect"}, {"charges": "0/-1", "above_valence_band_eV": null, "below_conduction_band_eV": null}], "formation_energy_with_fermi_level_at_valence_band_top_eV": {"+1": -0.38, "0": 0.96, "-1": 2.57}, "formation_energy_with_fermi_level_in_mid_gap_eV": 0.56, "growth_for_these_energies": {"favours_the_defect": "most", "chemical_potentials_from_elements_at_0_K_eV": {"F": -3.47, "S": -0.69}, "in_equilibrium_with": ["the phases into which the crystal would decompose, in its place", "elemental Ag", "solid Bi₂S₃ from the Materials Project", "solid AgInS₂ from the Materials Project", "solid BiF₃ from the Materials Project", "solid AgIn₅S₈ from the Materials Project"]}, "unpaired_electrons": {"+1": 0, "0": 1, "-1": 0}, "capture_of_a_carrier": {"charge_before": 0, "captures": "hole", "zero_phonon_line_eV": 1.33, "relaxation_energy_eV": 0.65, "mean_phonon_energy_meV": 14, "huang_rhys_factor": 45.4, "classical_barrier_to_nonradiative_capture_eV": 0.18, "emission_peak_if_radiative_eV": 0.68, "emission_width_at_300_K_eV": 0.44}}, "ground_state": {"method": "r²SCAN", "program": "our DFT code", "energy_above_hull_meV_per_atom": 46, "magnetic_order": "none"}, "notes_on_the_results": {"notes": ["Charges from +1 to −1 were calculated, in a supercell of 54 atoms whose images lie 10.6 Å apart. There, at one mean-value k-point, away from Γ, VASP relaxed 15 defect structures with PBEsol, and then, with r²SCAN, the best at each charge that the defect held. A relaxation stops, often at its first step in the second functional, once it is predicted to gain under 4 meV more in the first or 8 meV in the second, and that gain is counted. One that runs out of steps may have up to 50 meV left. The size correction (after Kumagai and Oba) uses a static permittivity of 16 to 84 by axis. Of three sites it is on the one that is lowest at a charge of +1, by 0.05 and 0.20 eV in PBEsol. Its other charges were started only there, and on another site its levels may differ. Of the five sites that S has, only three were calculated.", "Aligned by the mean electrostatic potential, HSE06's valence-band top lies 0.47 eV below r²SCAN's, and its conduction-band bottom 0.09 eV above r²SCAN's, whose gap is 1.30 eV with the supercell's settings. These values leave out spin–orbit coupling, which narrows the ground state's gap by 0.33 eV. Unless it is said below, a deep level stays put while those edges move, so its depth changes by that edge's shift.", "At the level (+1/0) the electron is localised on a single Bi (one with 1 F and 4 S neighbours). Its energy is taken from the orbital that it fills, in the distorted cell with that orbital empty, since r²SCAN would spread it out, and moves with the conduction-band bottom from r²SCAN to HSE06. The level (0/−1) isn't settled, since if the localised electron comes out too deep, it comes out too near the conduction band. The crossing (+1/−1) doesn't depend on that, and lies 1.47 eV above the valence-band top.", "At a charge of +1, it has 1 Bi at 2.25 Å and 1 In at 2.31 Å, where S had 2 Ag at 2.54 Å, 1 In at 2.57 Å and 1 Bi at 2.59 Å (of which 2 Ag are now 3.16 Å away), and lies 0.6 Å off the site. At a charge of −1, it has 1 Bi at 2.15 Å and 1 In at 2.42 Å, where S had 2 Ag at 2.54 Å, 1 In at 2.57 Å and 1 Bi at 2.59 Å (of which 2 Ag are now 3.01 to 3.12 Å away), and lies 0.9 Å off the site, and one In atom has moved 1.1 Å towards the defect's site. At a charge of 0 the defect has the localised electron. 56% of its orbital is on one Bi. The Bi's bond to F, of 2.25 Å, lengthens by 0.98 Å, and its 4 bonds to S, of 2.64 to 2.93 Å, lengthen by between 0.01 and 0.14 Å. The Bi moves 0.31 Å relative to those neighbours.", "These energies put the crystal 46 meV per atom above its competing phases of other formulas, so it is taken as level with them, which narrows the chemical potentials' range or fixes them.", "At a charge of 0 the defect can capture a hole from the valence-band top, which frees 1.33 eV. The atoms then move, by 7.5 amu^½ Å in mass-weighted distance, and give 0.65 eV to phonons, so the emission peaks at 0.68 eV. Of that relaxation, 0.14 eV is the correction for the cell's size, mostly for the ions' polarisation beyond it. The motion and its forces are only those within the cell. By the forces that set off that motion, the phonons' mean energy is 14 meV, and so the Huang–Rhys factor is 45. That makes the band 0.23 eV wide at half its height in the cold, and 0.44 eV at 300 K. The two states' parabolas cross 0.18 eV up, which is the classical barrier to capture without light. Any error in HSE06's gap passes into these energies. Stiff modes rule the phonons' mean energy, so the Huang–Rhys factor is a lower bound. In our tests in GaN, this method's emission peaks were 0.15 to 0.9 eV too low.", "These numbers aren't settled, and are only for information. Counted from the valence-band top, the runs put the level (0/−1) at 1.61 eV.", "F₂ is taken as no richer than at 1000 K and 1 bar, and all else is at 0 K. With the Fermi level less than 0.38 eV above the valence-band top its energy is below zero, so it would form until it had pushed the Fermi level back.", "The charge 0 is stable by only 0.14 eV, which is within this method's error, so it may not be stable at all. Only the nearest neighbours are listed, so longer bonds may be left out."], "on_the_method": {"known_error": "Twenty donors' levels were 0.15 eV from measured ones on average, but the seven deeper than 0.1 eV were 0.4 off and the worst 1.4; formation energies were 0.5 eV off for Schottky and Frenkel pairs, nearly all in halides, and a like calculation of neutral oxygen vacancies was 0.8 eV off."}}, "run_times": {"this_property": ["Our DFT code, r²SCAN single point (18 atoms, 24 k-points): 15 s on 4 vCPUs (AMD EPYC).", "Our DFT code, HSE06 single point with band energies (18 atoms, 60 k-points, bands at 3 k-points): 4.1 min on 32 vCPUs (Intel Xeon).", "Our DFT code, r²SCAN single point with band energies (18 atoms, 81 k-points, bands at 4 k-points): 27 s on 4 vCPUs (AMD EPYC).", "Our DFT code, r²SCAN DFPT Γ-point phonons, permittivity and Born charges with their ground state (18 atoms, 81 k-points, further k-points of its own for the field's response): 2.9 min on 16 vCPUs (AMD EPYC).", "Our DFT code, r²SCAN DFPT Γ-point phonons with their ground state (18 atoms, 240 k-points): 4.5 min on 16 vCPUs (AMD EPYC).", "pydefect, finite-size charge corrections, 17 runs: 2 to 3 s each on 4 vCPUs (AMD EPYC), summing to 39 s.", "Its runs, timed or not, include those on the perfect crystal, and any on an element, but not those behind its hull of competing phases."]}}